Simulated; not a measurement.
{"material": "amorphous SiO₂/largely crystalline HfO₂ with an oxide layer of 75% Sr and 25% Al", "family": "dipole layers between amorphous silica and largely crystalline hafnia", "design": {"dopant": "Al", "codopant": "Sr", "share": 75}, "added_cations_1e14_per_cm2": {"Al": 1.81, "Sr": 5.44}, "method": "Learned potentials made this structure. NEP89 quenched the two films, and PET-MAD relaxed them, and then, with every mass set to 25 u, melted the middle of the stack at 5000 K, held it at 3200 K for 4.5 ps, cooled it to 1400 K in 9 ps and then to 100 K, and relaxed it. r²SCAN at 500 eV (PAW, Γ point, dipole correction) then relaxed it for up to 12 steps, towards 0.12 eV/Å. Atoms tagged 0 stayed where the potentials put them, and those tagged 2 moved as one body. The undoped stacks' and crystalline oxides' values were calculated beforehand in the DFT code, with the same PAW files. A threshold shift is the vacuum step of a blank, which is the same stack with a layer of HfO₂, less this stack's.", "check_against_measurements": "This method missed its check: for six elements, differences between mean shifts were 0.32 V off, where 0.25 was allowed and predicting no change gives 0.44. That supports a large change's direction, and not its size. The other quantities are unchecked. Measured with Al alone, in other stacks: +40 mV for each 10¹⁴/cm² (Suarez-Segovia et al., IEEE Electron Device Letters), and +0.12 V for 0.56 nm of its oxide (Zheng et al., IEEE Transactions on Electron Devices, 2022). Measured with Sr alone, in other stacks: the most negative of five caps of unknown dose (Kirsch et al., Applied Physics Letters, 2008), whose shifts were 0.25 to 0.6 V in size (Sivasubramani et al., VLSI Symposium 2007).", "limits": "There is no silicon channel, gate metal or fixed charge, and the layer was put at the interface by hand. The potentials have no explicit long-range electrostatics. PET-MAD's energies favour large dipoles more than r²SCAN's do, so it probably exaggerates differences between layers. The slab's free faces can set its gap. The melt's height is fixed by an assumed volume for each oxide, which the added thickness mostly repeats.", "note": "This is one small glass. Its step scatters from glass to glass by 0.6 to 1.2 V, depending on the layer, so only the mean of many is a prediction. A state's shares are as the DFT code divides it among the atoms, and another division would give other shares.", "zero_of_the_shifts": "The blank only adds HfO₂ to HfO₂, which should shift nothing, yet its vacuum step lies 0.26 ± 0.05 V from that of the stack with no layer, for an unknown cause. So the zero of these shifts is unsure by about that much, and those from the blank were mostly more negative than the measured ones.", "threshold_shift_of_all_cells_V": {"mean": -0.864, "standard_error": 0.083, "cells": 128, "mean_from_the_stack_with_no_layer": -0.599}, "r2SCAN": {"vacuum_step_hafnia_less_silica_eV": -2.367, "slab_gap_eV": 3.412, "highest_filled_state_shares": {"O": 0.94, "Si": 0.05, "Hf": 0.0, "Al": 0.0, "Sr": 0.01}, "lowest_empty_state_shares": {"O": 0.46, "Si": 0.0, "Hf": 0.54, "Al": 0.0, "Sr": 0.0}, "threshold_shift_V": 0.591, "largest_force_left_eV_per_angstrom": 0.102, "dopants": {"Al": {"effective_coordination_number": 3.88, "oxygen_bond_angstrom": 1.75, "share_of_its_oxygens_on_Si": 0.38, "share_of_its_oxygens_on_Hf": 0.5}, "Sr": {"effective_coordination_number": 5.26, "oxygen_bond_angstrom": 2.546, "share_of_its_oxygens_on_Si": 0.71, "share_of_its_oxygens_on_Hf": 0.38}}, "Si_O_Si_bridges": 40, "oxygens_on_one_Si": 16, "O_O_bonds": 0}, "structure_from_the_learned_potentials": {"cell_angstrom": [10.5, 10.5, 30.0], "elements": "O O Si O Si Si Si O O O O Si O O O O O O O Si O Si O Si O Si Si O O Si O Si O O O O O Si O O Si O Si Si O O Si O O O O Si Si O O O Si O Si O O O O O O O O Si O Si Si O O O O O Hf O O Hf Hf Hf O O Hf O O O O O Hf O O Hf Hf Hf Hf O O O O O Hf O Hf O O O Hf O O O O O O O Hf Hf Hf Hf Hf O Hf Hf O O O O O O Hf O O Hf O O O Hf O O Hf O O O O Al O Sr O O O O Sr Sr Sr O O Al Sr Sr O", "tags": "10101110010010010110101010010010010000111011101000000100111001110110001011212111111121122221121212111121122121122222111111212111111121111221111111111111111111111", "positions_angstrom": [[3.79, 1.404, 10.357], [4.858, 1.587, 7.944], [5.007, 6.884, 9.8], [4.294, 5.002, 7.022], [0.788, 3.795, 11.482], [3.188, 2.183, 11.66], [3.235, 7.899, 17.08], [9.667, 4.363, 6.427], [8.791, 8.791, 8.57], [1.657, 2.418, 11.26], [9.619, 6.216, 8.09], [8.195, 3.984, 7.048], [4.207, 5.996, 10.858], [8.882, 0.385, 5.476], [7.023, 5.058, 6.692], [10.24, 3.953, 10.298], [2.601, 3.229, 6.211], [3.416, 1.403, 13.08], [8.104, 2.53, 11.153], [2.325, 1.642, 6.312], [1.842, 5.026, 11.574], [7.65, 1.052, 6.321], [3.132, 1.057, 15.736], [9.894, 7.629, 8.827], [5.525, 9.005, 12.985], [5.708, 5.776, 7.279], [1.197, 8.036, 6.551], [8.901, 7.216, 15.181], [0.794, 8.129, 8.148], [0.125, 5.529, 6.996], [5.851, 8.06, 10.5], [8.999, 10.402, 8.576], [2.305, 1.253, 7.915], [3.923, 9.304, 17.708], [0.942, 1.291, 5.569], [7.701, 0.554, 7.873], [5.988, 5.991, 8.867], [3.509, 1.893, 8.822], [7.972, 9.141, 11.757], [6.957, 6.906, 12.623], [3.423, 5.154, 11.989], [0.524, 9.231, 5.698], [6.545, 8.354, 11.946], [3.477, 2.182, 14.596], [0.072, 3.462, 12.886], [8.339, 3.732, 8.644], [10.031, 6.452, 14.262], [3.242, 3.494, 8.831], [4.696, 9.592, 7.388], [5.389, 7.23, 6.618], [7.774, 2.646, 6.269], [4.857, 0.524, 6.686], [4.173, 8.086, 7.295], [7.974, 5.158, 10.864], [3.883, 7.493, 8.789], [3.593, 0.827, 5.703], [8.598, 3.753, 10.258], [6.682, 9.964, 16.783], [7.956, 5.624, 12.416], [1.544, 5.079, 7.656], [6.196, 0.616, 5.788], [0.043, 9.625, 12.338], [3.581, 5.909, 13.372], [10.008, 7.796, 10.444], [0.556, 6.672, 5.93], [9.403, 0.046, 10.151], [4.011, 3.593, 11.884], [10.387, 0.167, 6.056], [2.803, 8.039, 6.435], [2.924, 4.26, 7.426], [9.544, 9.212, 11.187], [10.269, 0.291, 7.666], [5.075, 2.796, 21.088], [8.488, 1.049, 21.738], [6.122, 4.575, 22.701], [1.48, 10.37, 17.99], [1.847, 6.322, 23.677], [5.093, 6.341, 21.3], [5.88, 4.806, 19.068], [2.24, 6.397, 19.597], [9.145, 8.194, 19.76], [3.24, 0.966, 17.743], [7.678, 1.443, 14.726], [8.465, 8.195, 21.744], [9.532, 1.073, 23.455], [7.538, 2.705, 20.004], [6.604, 2.442, 17.159], [6.12, 1.075, 22.708], [8.318, 2.823, 23.802], [3.176, 8.073, 23.639], [7.01, 6.327, 22.082], [10.148, 10.072, 19.958], [10.293, 2.549, 19.831], [1.847, 9.819, 23.681], [4.121, 8.066, 21.829], [7.01, 2.824, 22.083], [1.934, 3.073, 19.57], [8.316, 6.317, 23.798], [8.22, 6.312, 20.113], [8.994, 7.941, 17.822], [3.175, 4.647, 20.008], [1.596, 7.905, 17.206], [9.534, 4.573, 23.442], [8.57, 4.71, 17.989], [0.166, 1.126, 16.786], [3.172, 1.071, 23.628], [0.095, 2.815, 22.739], [0.591, 7.73, 19.938], [7.01, 9.825, 22.086], [8.528, 4.436, 21.706], [2.646, 1.053, 19.95], [8.315, 9.819, 23.808], [0.094, 6.32, 22.742], [0.094, 9.819, 22.751], [6.119, 8.075, 22.709], [0.807, 4.568, 24.515], [4.113, 4.594, 21.815], [4.006, 1.062, 21.738], [5.881, 9.572, 18.528], [9.289, 4.411, 19.742], [5.685, 2.88, 18.819], [8.84, 1.081, 17.614], [9.532, 8.073, 23.451], [10.346, 8.219, 16.283], [3.174, 4.575, 23.627], [2.621, 6.354, 21.788], [2.558, 9.863, 21.818], [5.062, 9.822, 21.193], [1.479, 2.354, 17.735], [5.048, 0.867, 18.88], [6.995, 6.081, 18.162], [3.854, 7.733, 15.609], [0.806, 1.073, 24.524], [8.867, 1.114, 19.698], [6.154, 7.709, 18.909], [3.116, 8.209, 20.008], [0.725, 4.925, 19.471], [1.846, 2.82, 23.675], [0.806, 8.067, 24.523], [6.392, 5.894, 16.325], [1.632, 9.643, 19.876], [3.736, 2.917, 18.256], [10.341, 10.03, 15.666], [2.603, 2.841, 21.775], [9.476, 6.173, 12.781], [7.349, 1.048, 16.366], [10.375, 5.076, 15.066], [6.316, 2.458, 12.852], [3.456, 6.509, 17.949], [7.464, 4.49, 13.419], [0.788, 7.444, 14.531], [10.319, 2.351, 15.322], [4.093, 5.12, 15.674], [8.028, 3.995, 15.659], [6.467, 8.018, 15.052], [2.36, 3.379, 14.647], [4.874, 2.914, 14.772], [0.657, 3.636, 14.518], [9.493, 1.17, 13.052], [2.847, 8.284, 13.442], [7.52, 9.917, 19.903]]}, "structure_after_r2SCAN": {"cell_angstrom": [10.5, 10.5, 30.0], "elements": "O O Si O Si Si Si O O O O Si O O O O O O O Si O Si O Si O Si Si O O Si O Si O O O O O Si O O Si O Si Si O O Si O O O O Si Si O O O Si O Si O O O O O O O O Si O Si Si O O O O O Hf O O Hf Hf Hf O O Hf O O O O O Hf O O Hf Hf Hf Hf O O O O O Hf O Hf O O O Hf O O O O O O O Hf Hf Hf Hf Hf O Hf Hf O O O O O O Hf O O Hf O O O Hf O O Hf O O O O Al O Sr O O O O Sr Sr Sr O O Al Sr Sr O", "tags": "10101110010010010110101010010010010000111011101000000100111001110110001011212111111121122221121212111121122121122222111111212111111121111221111111111111111111111", "positions_angstrom": [[3.745, 1.414, 10.372], [4.858, 1.587, 7.944], [5.028, 6.911, 9.783], [4.294, 5.002, 7.022], [0.78, 3.92, 11.437], [3.125, 2.251, 11.628], [3.281, 8.096, 16.984], [9.667, 4.363, 6.427], [8.791, 8.791, 8.57], [1.614, 2.528, 11.181], [9.619, 6.216, 8.09], [8.195, 3.984, 7.048], [4.262, 6.045, 10.878], [8.882, 0.385, 5.476], [7.023, 5.058, 6.692], [10.209, 4.119, 10.286], [2.601, 3.229, 6.211], [3.263, 1.496, 13.073], [8.155, 2.591, 11.172], [2.325, 1.642, 6.312], [1.857, 5.13, 11.52], [7.65, 1.052, 6.321], [2.98, 1.202, 15.716], [9.894, 7.629, 8.827], [5.511, 9.116, 12.911], [5.708, 5.776, 7.279], [1.197, 8.036, 6.551], [8.896, 7.401, 15.089], [0.794, 8.129, 8.148], [0.125, 5.529, 6.996], [5.865, 8.119, 10.44], [8.999, 10.402, 8.576], [2.305, 1.253, 7.915], [3.964, 9.509, 17.596], [0.942, 1.291, 5.569], [7.701, 0.554, 7.873], [5.988, 5.991, 8.867], [3.509, 1.893, 8.822], [7.97, 9.169, 11.742], [6.884, 6.971, 12.594], [3.43, 5.212, 11.97], [0.524, 9.231, 5.698], [6.528, 8.418, 11.893], [3.395, 2.295, 14.567], [0.091, 3.596, 12.853], [8.339, 3.732, 8.644], [10.001, 6.595, 14.182], [3.242, 3.494, 8.831], [4.696, 9.592, 7.388], [5.389, 7.23, 6.618], [7.774, 2.646, 6.269], [4.857, 0.524, 6.686], [4.173, 8.086, 7.295], [7.888, 5.196, 10.846], [3.883, 7.493, 8.789], [3.593, 0.827, 5.703], [8.585, 3.821, 10.253], [6.702, 10.176, 16.762], [7.881, 5.689, 12.39], [1.544, 5.079, 7.656], [6.196, 0.616, 5.788], [0.028, 9.675, 12.334], [3.58, 5.962, 13.356], [10.008, 7.82, 10.444], [0.556, 6.672, 5.93], [9.399, 0.067, 10.144], [3.979, 3.638, 11.866], [10.387, 0.167, 6.056], [2.803, 8.039, 6.435], [2.924, 4.26, 7.426], [9.541, 9.24, 11.182], [10.269, 0.291, 7.666], [5.072, 3.075, 21.015], [8.502, 1.334, 21.67], [6.13, 4.86, 22.624], [1.5, 10.533, 17.97], [1.855, 6.607, 23.601], [5.101, 6.628, 21.226], [5.882, 5.04, 19.017], [2.246, 6.674, 19.504], [9.115, 8.476, 19.654], [3.218, 1.173, 17.716], [7.702, 1.589, 14.688], [8.47, 8.471, 21.666], [9.54, 1.358, 23.378], [7.512, 2.951, 19.94], [6.625, 2.64, 17.129], [6.129, 1.36, 22.631], [8.326, 3.108, 23.725], [3.185, 8.358, 23.562], [7.018, 6.613, 22.006], [10.114, 10.345, 19.906], [10.29, 2.828, 19.796], [1.856, 10.104, 23.604], [4.124, 8.348, 21.756], [7.019, 3.109, 22.006], [1.928, 3.336, 19.49], [8.324, 6.602, 23.721], [8.248, 6.564, 20.054], [9.073, 8.153, 17.729], [3.169, 4.92, 19.934], [1.643, 8.085, 17.08], [9.542, 4.859, 23.366], [8.587, 4.948, 17.931], [0.2, 1.282, 16.7], [3.181, 1.356, 23.552], [0.104, 3.1, 22.662], [0.57, 8.004, 19.869], [7.019, 10.11, 22.009], [8.541, 4.699, 21.634], [2.63, 1.317, 19.903], [8.324, 10.104, 23.732], [0.103, 6.606, 22.665], [0.103, 10.104, 22.674], [6.128, 8.36, 22.633], [0.816, 4.853, 24.438], [4.115, 4.88, 21.73], [4.013, 1.344, 21.664], [5.856, 9.806, 18.475], [9.328, 4.698, 19.677], [5.663, 3.116, 18.757], [8.881, 1.289, 17.542], [9.541, 8.358, 23.374], [10.388, 8.376, 16.159], [3.183, 4.86, 23.55], [2.626, 6.639, 21.715], [2.576, 10.135, 21.762], [5.067, 10.098, 21.128], [1.449, 2.523, 17.712], [5.03, 1.104, 18.852], [7.006, 6.293, 18.099], [3.908, 7.895, 15.524], [0.815, 1.358, 24.448], [8.865, 1.402, 19.623], [6.315, 7.98, 18.887], [3.11, 8.494, 19.932], [0.738, 5.199, 19.361], [1.854, 3.105, 23.599], [0.814, 8.353, 24.446], [6.409, 6.096, 16.271], [1.587, 9.905, 19.869], [3.717, 3.155, 18.173], [10.393, 10.191, 15.572], [2.609, 3.12, 21.71], [9.401, 6.243, 12.735], [7.379, 1.245, 16.335], [10.348, 5.24, 15.026], [6.305, 2.51, 12.826], [3.516, 6.748, 17.904], [7.385, 4.567, 13.404], [0.786, 7.562, 14.408], [10.312, 2.527, 15.284], [4.152, 5.243, 15.609], [8.06, 4.157, 15.617], [6.478, 8.228, 15.004], [2.345, 3.548, 14.632], [4.835, 2.935, 14.744], [0.648, 3.809, 14.48], [9.547, 1.272, 13.006], [2.912, 8.356, 13.337], [7.507, 10.22, 19.84]]}, "run_times": ["melt and quench of 2 cells with the learned potential PET-MAD, 64 runs (161 atoms): 2,512 to 5,317 s each on 4 vCPUs (AMD EPYC, Intel Xeon).", "r²SCAN relaxation, 128 runs (161 atoms): 124 to 1,238 s each on 16 vCPUs (AMD EPYC, Intel Xeon).", "HSE06 single point, 4 runs (161 atoms): 548 to 778 s each on 16 vCPUs (AMD EPYC, Intel Xeon)."]}